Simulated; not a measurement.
{"material": "amorphous SiO₂/largely crystalline HfO₂ with an oxide layer of 75% Gd and 25% Dy", "family": "dipole layers between amorphous silica and largely crystalline hafnia", "design": {"dopant": "Dy", "codopant": "Gd", "share": 75}, "added_cations_1e14_per_cm2": {"Dy": 1.81, "Gd": 5.44}, "method": "Learned potentials made this structure. NEP89 quenched the two films, and PET-MAD relaxed them, and then, with every mass set to 25 u, melted the middle of the stack at 5000 K, held it at 3200 K for 4.5 ps, cooled it to 1400 K in 9 ps and then to 100 K, and relaxed it. r²SCAN in VASP at 420 eV (PAW, Γ point, dipole correction) then relaxed it for up to 12 steps, towards 0.12 eV/Å. Atoms tagged 0 stayed where the potentials put them, and those tagged 2 moved as one body. A threshold shift is the vacuum step of a blank, which is the same stack with a layer of HfO₂, less this stack's. The learned potential is poor for open 4f shells, so it melted Y in place of Dy, and only the DFT relaxation tells the two apart. There Dy is trivalent, with its 4f electrons held in the core, so their levels are left out of the gap. The learned potential is poor for open 4f shells, so it melted Y in place of Gd, and only the DFT relaxation tells the two apart. There Gd is trivalent, with its 4f electrons held in the core, so their levels are left out of the gap. Our DFT code has no PAW file of Eu, Gd or Yb with 4f in the core, so VASP calculated these cells. The undoped ones are our DFT code's.", "check_against_measurements": "This method missed its check: for six elements, differences between mean shifts were 0.32 V off, where 0.25 was allowed and predicting no change gives 0.44. That supports a large change's direction, and not its size. The other quantities are unchecked. Measured with Dy alone, in other stacks: about −0.25 V from a 1 nm cap, of which an unknown share reached the interface (Van Elshocht et al., Journal of Vacuum Science and Technology B 27, 209, 2009). Measured with Gd alone, in other stacks: about −0.35 V from a cap of unknown dose, though +0.11 V without the gate's silicon overlayer (Caraveo-Frescas et al., Applied Physics Letters, 2012).", "limits": "There is no silicon channel, gate metal or fixed charge, and the layer was put at the interface by hand. The potentials have no explicit long-range electrostatics. PET-MAD's energies favour large dipoles more than r²SCAN's do, so it probably exaggerates differences between layers. The slab's free faces can set its gap. The melt's height is fixed by an assumed volume for each oxide, which the added thickness mostly repeats.", "note": "This is one small glass. Its step scatters from glass to glass by 0.6 to 1.2 V, depending on the layer, so only the mean of many is a prediction. A state's shares are of its weight inside VASP's PAW spheres, and another division would give other shares.", "caution": "Some of these results are doubtful; see the notes after them.", "zero_of_the_shifts": "The blank only adds HfO₂ to HfO₂, which should shift nothing, yet its vacuum step lies 0.26 ± 0.05 V from that of the stack with no layer, for an unknown cause. So the zero of these shifts is unsure by about that much, and those from the blank were mostly more negative than the measured ones.", "threshold_shift_of_all_cells_V": {"mean": -0.475, "standard_error": 0.069, "cells": 128, "mean_from_the_stack_with_no_layer": -0.21}, "r2SCAN": {"vacuum_step_hafnia_less_silica_eV": -0.919, "slab_gap_eV": 4.4, "highest_filled_state_shares": {"Si": 0.0, "O": 0.9, "Hf": 0.02, "Gd": 0.06, "Dy": 0.01}, "lowest_empty_state_shares": {"Si": 0.0, "O": 0.14, "Hf": 0.86, "Gd": 0.0, "Dy": 0.0}, "threshold_shift_V": -0.681, "largest_force_left_eV_per_angstrom": 0.058, "dopants": {"Dy": {"effective_coordination_number": 5.25, "oxygen_bond_angstrom": 2.264, "share_of_its_oxygens_on_Si": 0.45, "share_of_its_oxygens_on_Hf": 0.45}, "Gd": {"effective_coordination_number": 5.31, "oxygen_bond_angstrom": 2.279, "share_of_its_oxygens_on_Si": 0.55, "share_of_its_oxygens_on_Hf": 0.55}}, "Si_O_Si_bridges": 41, "oxygens_on_one_Si": 14, "O_O_bonds": 0}, "structure_from_the_learned_potentials": {"cell_angstrom": [10.5, 10.5, 29.0], "elements": "Si Si Si Si O Si O O O O O O O O Si O Si O O O O Si Si O Si O Si Si O Si O Si O O Si O O Si Si O Si O O O Si O Si O O O O O O O O Si O O O Si O O O O O O Si O O O Si O O O O Hf Hf Hf O O Hf O Hf O Hf O O Hf O O Hf Hf O O Hf Hf O O Hf Hf O O O O Hf O O Hf O Hf O O Hf O O O O O O O Hf O O O O Hf Hf O O O O O Hf Hf O O O O O O O O Hf Hf Gd O O O O O O O Gd Dy O Gd Dy Gd Gd O O Gd O O", "tags": "10110101010010101001100110010000001010010001110011011111001011010101111012222222211112211112212111111122111221212121221211121121221112221212222211111111111111111111", "positions_angstrom": [[6.42, 0.685, 12.52], [0.029, 0.477, 6.151], [4.188, 1.148, 10.882], [1.374, 0.966, 9.772], [0.359, 4.674, 5.512], [7.981, 3.179, 11.58], [9.82, 3.483, 7.534], [9.323, 2.976, 12.522], [0.684, 6.24, 7.722], [6.911, 9.729, 11.951], [0.181, 1.954, 5.5], [3.672, 9.9, 7.803], [0.12, 7.516, 9.831], [10.15, 7.222, 5.523], [4.372, 3.952, 9.424], [7.643, 7.976, 5.601], [10.318, 6.113, 9.062], [6.54, 6.491, 7.399], [8.519, 3.264, 5.231], [2.844, 8.442, 9.821], [1.102, 8.838, 16.722], [5.299, 6.483, 8.411], [2.772, 0.63, 7.202], [2.804, 5.225, 14.299], [8.524, 9.541, 11.55], [7.267, 3.893, 7.453], [9.726, 9.904, 8.672], [1.512, 4.4, 13.783], [4.418, 3.445, 7.902], [9.18, 8.419, 6.028], [9.658, 9.838, 5.352], [4.358, 3.107, 6.332], [4.987, 6.878, 5.32], [2.139, 1.494, 8.43], [1.776, 5.022, 10.871], [1.559, 10.446, 6.36], [6.701, 7.69, 14.376], [0.732, 6.16, 6.092], [6.57, 6.749, 5.811], [4.761, 10.403, 10.016], [3.713, 6.039, 5.983], [9.44, 8.628, 7.647], [3.912, 6.239, 7.587], [4.623, 2.634, 10.355], [4.134, 9.167, 9.171], [4.265, 0.367, 16.317], [8.556, 4.02, 8.408], [9.779, 0.637, 7.596], [4.819, 0.949, 12.365], [7.158, 4.191, 12.627], [2.232, 6.563, 5.59], [0.241, 1.747, 10.522], [5.39, 5.249, 9.491], [1.044, 8.992, 11.807], [8.228, 3.451, 9.949], [1.489, 8.077, 10.594], [7.074, 5.351, 5.16], [8.817, 5.601, 8.731], [0.393, 4.951, 10.049], [9.993, 3.36, 5.923], [1.868, 6.59, 11.394], [2.566, 0.938, 10.958], [3.708, 4.437, 5.635], [0.764, 9.989, 9.292], [3.584, 1.677, 6.243], [1.738, 4.069, 12.172], [7.146, 3.866, 5.829], [2.95, 4.554, 9.894], [5.233, 7.986, 9.037], [8.73, 9.817, 9.95], [0.869, 9.238, 15.172], [5.812, 2.971, 5.598], [4.597, 2.723, 15.03], [0.756, 6.71, 23.787], [7.76, 6.71, 23.78], [4.259, 0.091, 22.309], [6.008, 2.756, 23.41], [7.759, 0.093, 22.311], [6.009, 4.226, 22.017], [9.511, 6.755, 21.824], [9.508, 2.755, 23.416], [4.308, 0.486, 19.954], [4.238, 9.769, 17.997], [2.549, 5.811, 18.018], [0.947, 9.565, 18.602], [6.01, 6.754, 21.824], [9.51, 4.227, 22.026], [4.227, 4.512, 18.187], [2.817, 8.631, 19.062], [4.286, 5.9, 20.006], [7.697, 9.627, 18.421], [7.759, 5.341, 22.307], [7.755, 3.903, 23.837], [0.786, 5.471, 20.246], [0.759, 5.343, 22.312], [9.565, 1.593, 19.728], [1.286, 2.917, 14.391], [8.137, 7.826, 19.223], [7.877, 9.172, 14.3], [2.536, 1.949, 19.536], [2.347, 0.519, 18.049], [6.208, 5.638, 18.163], [2.506, 1.507, 21.827], [2.508, 9.479, 22.026], [7.619, 4.105, 17.503], [0.788, 0.245, 20.25], [9.183, 5.276, 17.906], [0.757, 0.093, 22.312], [6.011, 1.503, 21.827], [6.251, 6.822, 19.754], [2.505, 6.758, 21.829], [5.779, 3.073, 17.779], [4.259, 5.342, 22.308], [7.742, 5.508, 20.275], [4.26, 6.708, 23.782], [5.812, 8.488, 18.682], [9.508, 9.478, 22.021], [4.26, 3.901, 23.835], [1.197, 0.264, 14.773], [6.01, 9.476, 22.02], [5.951, 1.844, 19.626], [7.687, 0.316, 20.18], [9.564, 0.042, 18.295], [0.758, 1.461, 23.787], [9.839, 8.749, 14.73], [9.527, 6.275, 19.565], [2.509, 2.755, 23.412], [1.747, 8.07, 14.433], [7.757, 9.152, 23.837], [0.756, 9.153, 23.838], [0.428, 7.764, 19.294], [8.097, 2.799, 16.039], [2.292, 6.785, 19.706], [2.508, 8.006, 23.414], [4.259, 9.15, 23.836], [0.759, 3.903, 23.84], [4.219, 8.221, 16.622], [7.759, 1.46, 23.786], [2.896, 3.05, 17.732], [4.258, 1.459, 23.781], [2.509, 4.228, 22.023], [9.508, 1.506, 21.83], [6.009, 8.004, 23.41], [9.508, 8.004, 23.41], [6.148, 7.199, 16.398], [4.496, 5.503, 16.262], [7.083, 5.131, 15.597], [0.135, 5.3, 13.973], [7.144, 1.783, 11.603], [6.147, 0.484, 18.097], [4.288, 3.107, 19.867], [6.818, 0.536, 14.101], [2.703, 6.839, 16.054], [8.66, 4.154, 14.338], [7.516, 9.303, 16.379], [0.413, 1.41, 12.676], [2.674, 1.755, 15.92], [5.103, 4.604, 14.394], [0.174, 7.404, 13.048], [8.752, 8.096, 12.262], [9.22, 0.05, 12.618], [6.111, 1.474, 16.031], [7.961, 2.736, 19.151], [0.664, 2.678, 19.479]]}, "structure_after_r2SCAN": {"cell_angstrom": [10.5, 10.5, 29.0], "elements": "Si Si Si Si O Si O O O O O O O O Si O Si O O O O Si Si O Si O Si Si O Si O Si O O Si O O Si Si O Si O O O Si O Si O O O O O O O O Si O O O Si O O O O O O Si O O O Si O O O O Hf Hf Hf O O Hf O Hf O Hf O O Hf O O Hf Hf O O Hf Hf O O Hf Hf O O O O Hf O O Hf O Hf O O Hf O O O O O O O Hf O O O O Hf Hf O O O O O Hf Hf O O O O O O O O Hf Hf Gd O O O O O O O Gd Dy O Gd Dy Gd Gd O O Gd O O", "tags": "10110101010010101001100110010000001010010001110011011111001011010101111012222222211112211112212111111122111221212121221211121121221112221212222211111111111111111111", "positions_angstrom": [[6.414, 0.697, 12.437], [0.029, 0.477, 6.151], [4.157, 1.168, 10.876], [1.357, 0.956, 9.75], [0.359, 4.674, 5.512], [8.003, 3.181, 11.55], [9.82, 3.483, 7.534], [9.344, 2.942, 12.479], [0.684, 6.24, 7.722], [6.874, 9.751, 11.833], [0.181, 1.954, 5.5], [3.672, 9.9, 7.803], [0.116, 7.532, 9.818], [10.15, 7.222, 5.523], [4.357, 3.968, 9.407], [7.643, 7.976, 5.601], [10.308, 6.127, 9.055], [6.54, 6.491, 7.399], [8.519, 3.264, 5.231], [2.866, 8.443, 9.788], [1.284, 8.922, 16.573], [5.299, 6.483, 8.411], [2.772, 0.63, 7.202], [2.937, 5.242, 14.164], [8.482, 9.531, 11.479], [7.267, 3.893, 7.453], [9.726, 9.904, 8.672], [1.637, 4.414, 13.69], [4.418, 3.445, 7.902], [9.18, 8.419, 6.028], [9.658, 9.838, 5.352], [4.358, 3.107, 6.332], [4.987, 6.878, 5.32], [2.139, 1.494, 8.43], [1.788, 5.046, 10.806], [1.559, 10.446, 6.36], [6.887, 7.8, 14.259], [0.732, 6.16, 6.092], [6.57, 6.749, 5.811], [4.742, 10.437, 9.998], [3.713, 6.039, 5.983], [9.44, 8.628, 7.647], [3.912, 6.239, 7.587], [4.568, 2.667, 10.365], [4.154, 9.176, 9.163], [4.462, 0.461, 16.149], [8.556, 4.02, 8.408], [9.779, 0.637, 7.596], [4.806, 0.954, 12.346], [7.225, 4.228, 12.587], [2.232, 6.563, 5.59], [0.198, 1.723, 10.462], [5.389, 5.254, 9.5], [1.067, 9.038, 11.748], [8.241, 3.455, 9.931], [1.502, 8.107, 10.544], [7.074, 5.351, 5.16], [8.817, 5.601, 8.731], [0.374, 4.964, 10.045], [9.993, 3.36, 5.923], [1.901, 6.609, 11.325], [2.537, 0.95, 10.949], [3.708, 4.437, 5.635], [0.774, 9.967, 9.266], [3.584, 1.677, 6.243], [1.807, 4.067, 12.081], [7.146, 3.866, 5.829], [2.926, 4.597, 9.784], [5.248, 7.994, 9.028], [8.698, 9.858, 9.901], [1.015, 9.295, 15.025], [5.812, 2.971, 5.598], [4.778, 2.832, 14.872], [0.981, 6.913, 23.566], [7.984, 6.912, 23.559], [4.484, 0.294, 22.088], [6.233, 2.958, 23.189], [7.984, 0.296, 22.09], [6.234, 4.429, 21.796], [9.736, 6.957, 21.603], [9.733, 2.958, 23.195], [4.496, 0.655, 19.773], [4.431, 9.896, 17.829], [2.767, 5.917, 17.876], [1.149, 9.72, 18.417], [6.235, 6.956, 21.603], [9.734, 4.429, 21.804], [4.437, 4.65, 18.023], [3.011, 8.79, 18.886], [4.504, 6.061, 19.828], [7.894, 9.785, 18.271], [7.984, 5.544, 22.086], [7.98, 4.106, 23.616], [0.995, 5.652, 20.041], [0.984, 5.546, 22.091], [9.786, 1.747, 19.516], [1.396, 2.944, 14.312], [8.332, 7.97, 18.998], [8.016, 9.31, 14.235], [2.738, 2.089, 19.335], [2.544, 0.652, 17.849], [6.399, 5.741, 18.018], [2.73, 1.709, 21.606], [2.732, 9.682, 21.805], [7.833, 4.246, 17.374], [1.014, 0.427, 20.04], [9.38, 5.458, 17.704], [0.982, 0.296, 22.091], [6.235, 1.706, 21.606], [6.466, 6.969, 19.564], [2.73, 6.96, 21.608], [5.997, 3.217, 17.629], [4.484, 5.544, 22.087], [7.972, 5.687, 20.07], [4.485, 6.911, 23.561], [6.012, 8.629, 18.504], [9.733, 9.68, 21.8], [4.484, 4.104, 23.614], [1.347, 0.316, 14.63], [6.234, 9.678, 21.799], [6.144, 2.013, 19.444], [7.92, 0.471, 19.988], [9.769, 0.177, 18.117], [0.983, 1.663, 23.566], [9.964, 8.836, 14.633], [9.745, 6.456, 19.36], [2.733, 2.958, 23.191], [1.846, 8.118, 14.26], [7.982, 9.354, 23.616], [0.98, 9.356, 23.617], [0.643, 7.928, 19.108], [8.362, 2.892, 15.971], [2.502, 6.948, 19.518], [2.732, 8.208, 23.193], [4.484, 9.353, 23.615], [0.984, 4.106, 23.619], [4.378, 8.342, 16.476], [7.984, 1.663, 23.565], [3.139, 3.164, 17.544], [4.483, 1.662, 23.56], [2.734, 4.43, 21.802], [9.733, 1.709, 21.609], [6.234, 8.206, 23.189], [9.732, 8.207, 23.189], [6.32, 7.315, 16.28], [4.692, 5.625, 16.102], [7.262, 5.185, 15.476], [0.26, 5.308, 13.893], [7.108, 1.825, 11.536], [6.332, 0.618, 17.964], [4.486, 3.263, 19.686], [6.888, 0.588, 13.985], [2.858, 6.918, 15.888], [8.82, 4.185, 14.272], [7.692, 9.498, 16.242], [0.462, 1.379, 12.64], [2.874, 1.857, 15.762], [5.294, 4.721, 14.187], [0.177, 7.403, 12.965], [8.762, 8.087, 12.134], [9.179, 0.028, 12.577], [6.313, 1.606, 15.908], [8.165, 2.887, 19.001], [0.872, 2.825, 19.231]]}, "notes_on_the_results": {"known_limit": "Where our DFT code holds a lanthanide's 4f shell in the core, it uses pslibrary's PAW files with an added f projector. That projector was set by agreement with VASP, so a repeat in VASP isn't wholly independent. "}, "run_times": ["melt and quench of 2 cells with the learned potential PET-MAD, 64 runs (164 atoms): 1,963 to 4,196 s each on 4 vCPUs (AMD EPYC, Intel Xeon).", "r²SCAN relaxation in VASP, 128 runs (164 atoms): 984 to 3,728 s each on 16 vCPUs (AMD EPYC, Intel Xeon).", "HSE06 single point in VASP, 4 runs (164 atoms): 1,331 to 1,927 s each on 16 vCPUs (AMD EPYC, Intel Xeon)."]}